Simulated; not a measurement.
{"formula": "La3Fe4Si4", "space_group": "I-43m", "property": "plasma frequency and Fermi velocity", "method": {"name": "r²SCAN", "program": "The DFT code and BoltzTraP2 26.3.1", "known_error": "In our tests on 28 metals, its plasma frequencies missed the measured ones by 13% in the median and were mostly too high, most of all in the magnets Fe and FeSn, at 1.7 and 2.6 times the measured."}, "notes": ["BoltzTraP2 interpolated the bands from 2280 irreducible k-points. The sums over the Fermi surface are at 300 K, without spin–orbit coupling. The plasma frequency is Drude's, unscreened. All electrons are taken to have one mean free path λ, which isn't calculated. Correlations that make electrons heavier are left out.", "These are the figures of the magnetic order that is given, and can change much with that order.", "The remaining notes are on the crystal's structure and ground state.", "r²SCAN puts the magnetic metals Cr, Fe and Co too low in energy beside many of their compounds, so one that has been made can seem unstable, most of all where that element is among its competing phases.", "r²SCAN can give a metal moments that are too large, or that the real one lacks, and can choose the wrong order."], "values": {"plasma_frequency_eV": 1.29, "rms_fermi_velocity_1e5_m_per_s": 1.07, "resistivity_times_mean_free_path_1e-16_ohm_m2": 37.5}, "structure": {"cell": {"a": 7.464}, "sites": [["La", "6b", 0, 0.5, 0.5], ["Fe", "8c", 0.1266, 0.1266, 0.1266], ["Si", "8c", 0.3096, 0.3096, 0.3096]], "relaxed_in": "r²SCAN", "starting_structure": "a calculated one from the Alexandria database"}, "ground_state": {"method": "r²SCAN", "program": "dft", "energy_above_hull_meV_per_atom": 109, "magnetic_order": "antiferromagnetic"}, "notes_on_the_results": {"notes": ["On their own k-mesh, these sums have 1.06 states per eV and atom at the Fermi level."]}, "run_times": {"this_property": ["r²SCAN single point with band energies, 20 runs (22 atoms, 256 k-points, spin-polarised): from 23 s (bands at 19 k-points) to 4.8 min (bands at 320 k-points) on 16 vCPUs (AMD EPYC), summing to 52 min.", "BoltzTraP2, band interpolation and Boltzmann transport, 7 runs (22 atoms, 20 bands): from 4 s (19 irreducible k-points) to 2.0 min (2,280 irreducible k-points) on 4 vCPUs (AMD EPYC), summing to 2.9 min.", "Together these used 14 vCPU-hours."]}}